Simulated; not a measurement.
{"molecule": "TiCp(OH)", "what": "How (cyclopentadienyl)(hydroxo)titanium ionises, takes up an electron and breaks into ions, in the gas", "formula": "C5H6OTi", "ligands": {"Cp": "cyclopentadienyl", "OH": "hydroxo"}, "about": "Each species is calculated as one molecule in vacuum, in its lowest form found. Molecules are chosen to fill series, and some have never been made.", "series": ["The ions of MCp(OH), in the gas", "The ions of Ti(OH)X, in the gas", "The ions of TiCpX, in the gas", "The ions of TiCp₂₋ₙ(OH)ₙ, in the gas", "The ions of TiCp(OH)ₙ, in the gas", "Ions by the loss of Cp from MCp(OH), in the gas", "Ions by the loss of X from Ti(OH)X, in the gas", "Ions by the loss of Cp from TiCpX, in the gas", "Ions by the loss of Cp from TiCp(OH)ₙ, in the gas", "Ions by the loss of OH from MCp(OH), in the gas", "Ions by the loss of OH from Ti(OH)X, in the gas", "Ions by the loss of X from TiCpX, in the gas", "Ions by the loss of OH from TiCp(OH)ₙ, in the gas"], "method": {"program": "PySCF 2.15.1, with density fitting. Our own code converges most of its orbitals, by direct minimisation, moves the atoms, and does some of its sums in a faster order.", "structures": "Relaxed in ωB97X-D3(BJ) and def2-TZVP (def2-SVP on C and H past 12 atoms), with core potentials beyond Kr, and with diffuse s and p functions for an anion. Differences of its forces gave the harmonic vibrations. Hirshfeld's charges and spins rest on spherical, spin-restricted Hartree–Fock atoms in their ground configurations, with fractional fillings.", "search": "A neutral's shapes, conformers and spins were searched with the learned potential OrbMol-v2, and then with DFT. Each ion was relaxed in its likely spins, first in def2-SVP, from the neutral's structure, from forms that the potential proposed and, with up to 8 atoms, from stretched and bent ones. It's the lowest form that any start reached, even if its bonds changed. Other isomers weren't searched for, and may lie lower.", "energies": "Differences of single points on those structures, with all electrons and scalar relativity (X2C), in x2c-TZVPPall with diffuse s, p and d functions (on H, x2c-TZVPall with a diffuse s). Each electronic state is the lowest found in ωB97X-D3(BJ), and the other methods start from it. Open shells are unrestricted, and so is a singlet where that was found to lower it. The main method is ωB97M-V, whose VV10 term is added after convergence, and B2GP-PLYP is a double hybrid. Each species has the spin that is lowest in ωB97M-V, unless all three other functionals put another lower. PBE0, and r²SCAN more so, tend to spread a hole or an extra electron too widely, which makes such ions too stable. An anion counts only if it holds its electron, in ωB97M-V and at its own structure, since the energy of one that doesn't depends on the basis.", "CCSD(T)": "On BHandHLYP's determinant of the same state, in x2c-QZVPPall with diffuse s to f functions (on H, x2c-TZVPPall with diffuse s and p). The empty orbitals are cut to the natural ones with fillings over about 10⁻⁴, and MP2 adds the rest. The valence is correlated, with the outer core of groups 1 to 12 and the filled d shell of groups 13 and 14. It isn't extrapolated to a complete basis.", "shared_terms": "Every method's value includes the same spin–orbit shift, from two-component X2C with Boettger's screening, in a split-valence basis, with 30% exact and 70% non-collinear Slater exchange, whose spin part is scaled where a transition metal's spin would otherwise change. In tests that scaling itself lowered a state by up to 0.14 eV (2% of an ionisation energy), and which states had it isn't recorded. The shift can also miss much of a degenerate level's lowering, which matters most in small radicals of heavy metals. Adiabatic values and thresholds are for 0 K, with the same unscaled zero-point energies. Vertical ones have none. An affinity is positive where the anion lies below the neutral.", "neutrals_whose_search_was_refined_in_PBE0-D3(BJ)_in_dft": ["Ti(OH)", "Cp", "OH"]}, "checks_against_measurements": ["On 24 measured vertical ionisation energies of transition metals' compounds (d⁰ and d¹⁰ halides and oxides, metallocenes and two carbonyls), ωB97M-V is off by a mean of 0.22 eV (2.3%), which passes the limit of 5% that was set beforehand, as do its trends. It had no case like this one, so this counts as unchecked.", "On 23 measured adiabatic ionisation energies of transition metals' compounds (small oxides, carbonyls, Cp compounds and three monofluorides), ωB97M-V is off by a mean of 0.22 eV (2.9%), which passes the limit of 5% that was set beforehand, as do its trends. It had no case like this one, so this counts as unchecked.", "On 16 measured thresholds of dissociative ionisation (of halomethanes, three hydrides and three carbonyls), ωB97M-V is off by a mean of 0.25 eV (2.1%), which passes the limit of 3% that was set beforehand, as do its trends. It had no case like this one, so this counts as unchecked.", "Vertical affinities and the other thresholds have no check of their own."], "check_of_the_search": "120 of these molecules, of up to 25 atoms, were drawn at random and calculated again from other starts, with twice the search. Of 63 main-group ones, 59 kept their ionisation energies and adiabatic affinity within 0.05 eV (about 0.5% of an ionisation energy), and in 1 a value changed by over 0.2 eV or only one search found the ion. Of 57 with a transition metal, 54 kept their ionisation energies and adiabatic affinity within 0.05 eV (about 0.5% of an ionisation energy), and in none a value changed by over 0.2 eV or only one search found the ion.", "check_in_a_second_code": "Psi4 1.11 repeated ωB97M-V's single points for 56 small molecules drawn at random, from its own first guess and with no search for the electronic state. Of 99 adiabatic ionisation energies and affinities, 88 agree within 0.02 eV (about 0.2% of an ionisation energy, or 1% of an affinity), and 9 differ by over 0.1 eV. In 8 of those Psi4's total energies are the higher, as they would be if it stopped in a higher state. The median difference is 0.3 meV. ", "doubts": ["Some of these results are doubtful; see the notes after them."], "ionisation": {"vertical_ionisation_energy": {"eV": {"ωB97M-V": 6.18, "PBE0-D3(BJ)": 6.18, "r²SCAN-D4": 6.21, "B2GP-PLYP-D3(BJ)": 6.15, "CCSD(T)": 6.24}, "agreement": "They agree on its sign, and span 0.09 eV (1% of ωB97M-V's).", "of_which_eV": {"spin–orbit": 0.0}}, "adiabatic_ionisation_energy": {"eV": {"ωB97M-V": 6.08, "PBE0-D3(BJ)": 6.06, "r²SCAN-D4": 6.1, "B2GP-PLYP-D3(BJ)": 6.06, "CCSD(T)": 6.11}, "agreement": "They agree on its sign, and span 0.05 eV (1% of ωB97M-V's).", "of_which_eV": {"zero-point": 0.01, "spin–orbit": 0.0}}, "the_ion's_relaxation_from_the_neutral's_structure_in_ωB97M-V_eV": -0.12, "the_orbital_that_is_emptied_in_ωB97M-V": {"percent_on": {"Ti 3d": 64, "Ti 4s": 30}, "rms_radius_Å": 1.5, "without_that_electron_it_is_a": "doublet"}}, "attachment": {"notes": ["At the neutral's structure, TiCp(OH)⁻ isn't bound in these calculations, so no vertical affinity is given.", "The lowest form found of TiCp(OH)⁻ doesn't hold its electron in ωB97M-V."]}, "breaking": {"a_threshold_is": "The least energy that an electron has to bring, for two parts at rest in their lowest forms. An ion can appear later than that, since no barrier or rate of breaking is calculated, and attachment happens only at the molecule's resonances, which aren't calculated either. A negative threshold means that the step gives out energy. To break a bond into neutrals or an ion pair, an electron usually has to excite the molecule first, which can take several eV more than the energy given. Only the breaks that are listed were calculated, and another, such as one within a ligand or the loss of H2 or HX, may need less.", "breaks": [{"parts": [{"species": "Ti(OH)", "name": "hydroxotitanium", "spins": {"Ti(OH)": "quartet", "Ti(OH)⁺": "triplet", "Ti(OH)⁻": "triplet"}, "in_ωB97M-V_eV": {"adiabatic ionisation energy": 6.35, "adiabatic electron affinity": 0.8}}, {"species": "Cp", "name": "cyclopentadienyl radical", "spins": {"Cp": "doublet", "Cp⁺": "triplet", "Cp⁻": "singlet"}, "in_ωB97M-V_eV": {"adiabatic ionisation energy": 8.32, "adiabatic electron affinity": 1.78}}], "thresholds": [{"bond dissociation energy at 0 K": "TiCp(OH) → Ti(OH) + Cp", "eV": {"ωB97M-V": 4.53, "PBE0-D3(BJ)": 4.44, "r²SCAN-D4": 4.39, "B2GP-PLYP-D3(BJ)": 4.67, "CCSD(T)": 4.85}, "agreement": "They agree on its sign, and span 0.46 eV (10% of ωB97M-V's).", "of_which_eV": {"zero-point": -0.18, "spin–orbit": 0.0}}, {"dissociative ionisation": "e⁻ + TiCp(OH) → Ti(OH)⁺ + Cp + 2 e⁻", "eV": {"ωB97M-V": 10.87, "PBE0-D3(BJ)": 10.88, "r²SCAN-D4": 10.82, "B2GP-PLYP-D3(BJ)": 11.1, "CCSD(T)": 11.33}, "agreement": "They agree on its sign, and span 0.51 eV (5% of ωB97M-V's).", "of_which_eV": {"zero-point": -0.18, "spin–orbit": 0.0}, "dissociation_energy_of_TiCp(OH)⁺_into_these_in_ωB97M-V_eV": 4.8}, {"dissociative ionisation": "e⁻ + TiCp(OH) → Ti(OH) + Cp⁺ + 2 e⁻", "eV": {"ωB97M-V": 12.85, "PBE0-D3(BJ)": 12.69, "r²SCAN-D4": 12.59, "B2GP-PLYP-D3(BJ)": 12.85, "CCSD(T)": 13.24}, "agreement": "They agree on its sign, and span 0.65 eV (5% of ωB97M-V's).", "of_which_eV": {"zero-point": -0.1, "spin–orbit": 0.0}, "dissociation_energy_of_TiCp(OH)⁺_into_these_in_ωB97M-V_eV": 6.77}, {"dissociative attachment": "e⁻ + TiCp(OH) → Ti(OH)⁻ + Cp", "eV": {"ωB97M-V": 3.73, "PBE0-D3(BJ)": 3.8, "r²SCAN-D4": 3.81, "B2GP-PLYP-D3(BJ)": 3.93, "CCSD(T)": 3.94}, "agreement": "They agree on its sign, and span 0.21 eV (6% of ωB97M-V's).", "of_which_eV": {"zero-point": -0.19, "spin–orbit": 0.0}}, {"dissociative attachment": "e⁻ + TiCp(OH) → Ti(OH) + Cp⁻", "eV": {"ωB97M-V": 2.75, "PBE0-D3(BJ)": 2.71, "r²SCAN-D4": 2.7, "B2GP-PLYP-D3(BJ)": 2.83, "CCSD(T)": 3.04}, "agreement": "They agree on its sign, and span 0.34 eV (12% of ωB97M-V's).", "of_which_eV": {"zero-point": -0.18, "spin–orbit": 0.0}}, {"ion pair": "e⁻ + TiCp(OH) → Ti(OH)⁺ + Cp⁻ + e⁻", "eV": {"ωB97M-V": 9.09, "PBE0-D3(BJ)": 9.15, "r²SCAN-D4": 9.13, "B2GP-PLYP-D3(BJ)": 9.26, "CCSD(T)": 9.51}, "agreement": "They agree on its sign, and span 0.42 eV (5% of ωB97M-V's).", "of_which_eV": {"zero-point": -0.18, "spin–orbit": 0.0}}]}, {"parts": [{"species": "TiCp", "name": "(cyclopentadienyl)titanium", "spins": {"TiCp": "quartet", "TiCp⁺": "triplet", "TiCp⁻": "triplet"}, "in_ωB97M-V_eV": {"adiabatic ionisation energy": 5.41, "adiabatic electron affinity": 0.54}}, {"species": "OH", "name": "hydroxyl radical", "spins": {"OH": "doublet", "OH⁺": "triplet", "OH⁻": "singlet"}, "in_ωB97M-V_eV": {"adiabatic ionisation energy": 12.98, "adiabatic electron affinity": 1.7}}], "thresholds": [{"bond dissociation energy at 0 K": "TiCp(OH) → TiCp + OH", "eV": {"ωB97M-V": 5.51, "PBE0-D3(BJ)": 5.35, "r²SCAN-D4": 5.46, "B2GP-PLYP-D3(BJ)": 5.53, "CCSD(T)": 5.62}, "agreement": "They agree on its sign, and span 0.27 eV (5% of ωB97M-V's).", "of_which_eV": {"zero-point": -0.12, "spin–orbit": 0.0}}, {"dissociative ionisation": "e⁻ + TiCp(OH) → TiCp⁺ + OH + 2 e⁻", "eV": {"ωB97M-V": 10.93, "PBE0-D3(BJ)": 10.86, "r²SCAN-D4": 10.99, "B2GP-PLYP-D3(BJ)": 11.05, "CCSD(T)": 11.2}, "agreement": "They agree on its sign, and span 0.34 eV (3% of ωB97M-V's).", "of_which_eV": {"zero-point": -0.11, "spin–orbit": 0.0}, "dissociation_energy_of_TiCp(OH)⁺_into_these_in_ωB97M-V_eV": 4.85}, {"dissociative ionisation": "e⁻ + TiCp(OH) → TiCp + OH⁺ + 2 e⁻", "eV": {"ωB97M-V": 18.49, "PBE0-D3(BJ)": 18.31, "r²SCAN-D4": 18.45, "B2GP-PLYP-D3(BJ)": 18.46, "CCSD(T)": 18.54}, "agreement": "They agree on its sign, and span 0.23 eV (1% of ωB97M-V's).", "of_which_eV": {"zero-point": -0.16, "spin–orbit": 0.0}, "dissociation_energy_of_TiCp(OH)⁺_into_these_in_ωB97M-V_eV": 12.41}, {"dissociative attachment": "e⁻ + TiCp(OH) → TiCp⁻ + OH", "eV": {"ωB97M-V": 4.98, "PBE0-D3(BJ)": 5.02, "r²SCAN-D4": 5.08, "B2GP-PLYP-D3(BJ)": 5.09, "CCSD(T)": 5.03}, "agreement": "They agree on its sign, and span 0.11 eV (2% of ωB97M-V's).", "of_which_eV": {"zero-point": -0.14, "spin–orbit": 0.0}}, {"dissociative attachment": "e⁻ + TiCp(OH) → TiCp + OH⁻", "eV": {"ωB97M-V": 3.81, "PBE0-D3(BJ)": 3.78, "r²SCAN-D4": 3.85, "B2GP-PLYP-D3(BJ)": 3.79, "CCSD(T)": 3.84}, "agreement": "They agree on its sign, and span 0.07 eV (2% of ωB97M-V's).", "of_which_eV": {"zero-point": -0.12, "spin–orbit": 0.0}}, {"ion pair": "e⁻ + TiCp(OH) → TiCp⁺ + OH⁻ + e⁻", "eV": {"ωB97M-V": 9.22, "PBE0-D3(BJ)": 9.28, "r²SCAN-D4": 9.38, "B2GP-PLYP-D3(BJ)": 9.31, "CCSD(T)": 9.42}, "agreement": "They agree on its sign, and span 0.20 eV (2% of ωB97M-V's).", "of_which_eV": {"zero-point": -0.1, "spin–orbit": 0.0}}]}], "notes": ["In ωB97M-V the lowest dissociative ionisation here is e⁻ + TiCp(OH) → Ti(OH)⁺ + Cp + 2 e⁻, at 10.87 eV. Another is lower in PBE0-D3(BJ), B2GP-PLYP-D3(BJ) and CCSD(T).", "In ωB97M-V the lowest dissociative attachment here is e⁻ + TiCp(OH) → Ti(OH) + Cp⁻, at 2.75 eV. It's the lowest in the other methods too."]}, "structures": [{"species": "TiCp(OH)", "spin": "triplet", "⟨S²⟩_in_ωB97M-V": 2.0, "spins_relaxed": ["singlet", "triplet"], "electronic_energies_of_other_low_spins_over_this_one_eV": {"singlet": {"ωB97M-V": 0.29, "PBE0-D3(BJ)": 0.31, "r²SCAN-D4": 0.34, "B2GP-PLYP-D3(BJ)": 0.35, "note": "This is a mixture of spins (⟨S²⟩ is 0.95 in ωB97M-V), so the pure singlet's gap may differ much. It's probably about twice as large."}}, "starts_relaxed": {"by the learned potential": 66, "by DFT": 2}, "in_ωB97X-D3(BJ)": {"parts": [{"part": "Ti", "count": 1, "Hirshfeld_charge_e": 0.35, "Hirshfeld_spin": 1.82}, {"part": "Cp", "count": 1, "distances_Å": {"Ti–C": [2.331, 2.35, 2.359, 2.39, 2.396]}, "Hirshfeld_charge_e": -0.09, "Hirshfeld_spin": 0.16}, {"part": "OH", "count": 1, "distances_Å": {"Ti–O": 1.84}, "Hirshfeld_charge_e": -0.26, "Hirshfeld_spin": 0.03}], "angles_degrees": {"Cp–Ti–O": [179]}, "zero_point_energy_eV": 2.63, "atoms_Å": "Ti 0.000 0.000 0.000; C -0.132 0.340 -2.362; C -0.502 1.560 -1.747; C 0.612 2.041 -1.012; C 1.678 1.113 -1.175; C 1.214 0.059 -2.011; H -0.775 -0.281 -2.988; H -1.479 2.040 -1.815; H 0.647 2.965 -0.434; H 2.682 1.208 -0.759; H 1.795 -0.804 -2.340; O -0.490 -0.926 1.512; H -0.722 -1.406 2.305"}}, {"species": "TiCp(OH)⁺", "spin": "doublet", "⟨S²⟩_in_ωB97M-V": 0.75, "spins_relaxed": ["doublet", "quartet"], "starts_relaxed": {"by the learned potential": 26, "by DFT": 4}, "in_ωB97X-D3(BJ)": {"parts": [{"part": "Ti", "count": 1, "Hirshfeld_charge_e": 0.8, "Hirshfeld_spin": 0.97}, {"part": "Cp", "count": 1, "distances_Å": {"Ti–C": [2.266, 2.277, 2.303, 2.323, 2.34]}, "Hirshfeld_charge_e": 0.31, "Hirshfeld_spin": 0.04}, {"part": "OH", "count": 1, "distances_Å": {"Ti–O": 1.763}, "Hirshfeld_charge_e": -0.11, "Hirshfeld_spin": -0.01}], "angles_degrees": {"Cp–Ti–O": [173]}, "zero_point_energy_eV": 2.644, "atoms_Å": "Ti 0.000 0.000 0.000; C -2.181 0.057 0.737; C -1.422 0.814 1.671; C -0.472 -0.049 2.274; C -0.640 -1.350 1.719; C -1.701 -1.286 0.767; H -2.991 0.436 0.111; H -1.539 1.881 1.874; H 0.265 0.236 3.029; H -0.067 -2.241 1.984; H -2.085 -2.119 0.175; O 1.106 0.129 -1.366; H 1.735 0.270 -2.082"}}], "notes_on_the_results": {"doubts": ["ωB97M-V is 0.45 eV from CCSD(T) for e⁻ + TiCp(OH) → Ti(OH)⁺ + Cp + 2 e⁻ (and over 0.35 eV for 2 more thresholds), so the main value is unsure.", "The doublet of Ti(OH) lies too close to its quartet to be sure of its spin.", "In PBE0-D3(BJ) and r²SCAN-D4, Ti(OH)⁺ slid away from the electronic state that it started in.", "The doublet of TiCp lies too close to its quartet to be sure of its spin.", "The methods disagree on the spin of TiCp⁻: the quintet is lower in PBE0-D3(BJ) and r²SCAN-D4, by up to 0.15 eV. The relaxed TiCp⁻ is taken as the triplet in every method.", "In r²SCAN-D4, TiCp⁻ slid away from the electronic state that it started in."]}, "run_times": ["search over shapes, conformers and spins, with the learned potential OrbMol-v2, 2 runs (11 to 13 atoms): 21 to 47 s each on 4 vCPUs (AMD EPYC, Intel Xeon).", "ωB97X-D3(BJ) relaxations of a neutral species, with its vibrations, and its single points in four functionals and with spin–orbit coupling, and its ions at that structure, its Hartree–Fock orbitals and its dipole in small fields, in PySCF, 2 runs (11 to 13 atoms): 1,520 to 1,550 s each on 8 vCPUs (AMD EPYC).", "CCSD(T) in a quadruple-zeta basis, in PySCF, 9 runs (11 to 13 atoms): 770 to 4,434 s each on 16 vCPUs (AMD EPYC, Intel Xeon).", "search over the ions' shapes, conformers and spins, with the learned potential OrbMol-v2, 4 runs (3 to 13 atoms): 28 to 118 s each on 4 vCPUs (AMD EPYC, Intel Xeon).", "ωB97X-D3(BJ) relaxations of a cation, with its vibrations, and its single points in four functionals and with spin–orbit coupling, in PySCF, 2 runs (11 to 13 atoms): 682 to 994 s each on 8 vCPUs (AMD EPYC).", "ωB97X-D3(BJ) relaxations of an anion, in PySCF (13 atoms): 906 s on 8 vCPUs (Intel Xeon).", "ωB97X-D3(BJ) relaxations of a neutral species, with its vibrations, and its single points in four functionals and with spin–orbit coupling, and its ions at that structure, its Hartree–Fock orbitals and its dipole in small fields, in PySCF, 3 runs (2 to 10 atoms): 21 to 519 s each on 4 vCPUs (AMD EPYC).", "CCSD(T) in a quadruple-zeta basis, in PySCF, 6 runs (2 to 3 atoms): 8 to 169 s each on 4 vCPUs (AMD EPYC).", "ωB97X-D3(BJ) relaxations of a cation, with its vibrations, and its single points in four functionals and with spin–orbit coupling, in PySCF, 3 runs (2 to 10 atoms): 16 to 537 s each on 4 vCPUs (AMD EPYC).", "ωB97X-D3(BJ) relaxations of an anion, with its vibrations, and its single points in four functionals and with spin–orbit coupling, in PySCF, 3 runs (2 to 10 atoms): 16 to 441 s each on 4 vCPUs (AMD EPYC).", "CCSD(T) in a quadruple-zeta basis, in PySCF, 3 runs (10 atoms): 145 to 487 s each on 8 vCPUs (AMD EPYC, Intel Xeon).", "ωB97X-D3(BJ) relaxations of an anion, with its vibrations, and its single points in four functionals and with spin–orbit coupling, in PySCF (11 atoms): 2,276 s on 8 vCPUs (Intel Xeon)."]}